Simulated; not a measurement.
{"subject": "A step of wet etching: the Si–O bond of SiF₂–O in the ring SiF₂O(SiH₂O)₂, attacked in water by HF with H₃O⁺, with 3 further water molecules", "context": "The cluster is a free molecule that stands for one site of strained SiO₂, with no lattice to hold it. The etchant is met in acidified HF. Clusters and etchants are crossed systematically, so this needn't be a workable etch, and one step's rate isn't a film's etch rate.", "cluster_smiles": "F[Si:1]1(F)O[SiH2]O[SiH2][O:2]1", "etchant_smiles": "[FH:3].[OH3+]", "numbered_atoms": "1 is the centre, 2 leaves it, and 3 or an atom like it attacks. Protons on N, O, S and halogens are free to move, so the names are of the starting forms.", "total_charge": 1, "method": {"search": "A learned potential (OrbMol-v2), with a correction for the solvent that we fitted to DFT, searched at random for the complexes, intermediates and saddles, with protons passing directly or by way of the other molecules. It kept only paths on which the named etchant breaks the named bond, though a water may bind the centre too, and which leave the cluster's other bonds whole. So an attack by another of the molecules, on another bond or on a capping group may be faster. Most of that search ran on a quicker network that we taught to copy the potential, which then refined the lowest. All structures are closed shells, so no path by way of radicals, or of the solid's own electrons and holes, was searched.", "structures_and_vibrations": "B3LYP-D4 in PySCF, in a C-PCM continuum of water with SMD's radii (but at least 2 Å for metals), then converged the lowest candidates, followed each saddle downhill to both its ends by relaxations in short steps, and gave the vibrations, by differences of its forces. Its basis is def2-SVP on H to F, and def2-TZVP on heavier atoms without the main groups' f functions, with diffuse functions on N, chalcogens and halogens. Every structure, vibration and energy here is from DFT or beyond. ", "energies": "Final energies are single points by PySCF, in the def2-TZVPD basis with density fitting, in SMD's continuum of water at 25 °C, with SMD18's radii for Br and I and at least 2 Å for each metal. Elements past Kr have def2's scalar-relativistic core potentials, and there is no other relativity, no spin–orbit coupling and no counterpoise correction. The second continuum is C-PCM, with 1.2 times the van der Waals radii (1.32 Å for H, and at least 2.4 Å for metals) and no surface tensions. The values in a vacuum are on the same structures. There most ions with two or more negative charges don't bind their last electrons, which only the basis holds in. CCSD(T) is a composite estimate of its basis limit in a vacuum, with ωB97M-V's solvation energy added: Hartree–Fock in quadruple zeta, MP2's correlation extrapolated from triple and quadruple zeta (both by PySCF), and Psi4's DLPNO-CCSD(T) less its local MP2 in triple zeta, with its normal cut-offs, but for a tight one on pairs and looser ones on triples. The bases are jun-cc-pV(n+d)Z for H, B to F and Al to Cl, cc-pwCVnZ for the d block, and aug-cc-pwCVnZ less its highest diffuse shell for the heavier p block, with core potentials from Cu on. The d block's outer cores and the heavier p block's d shells are correlated, and other cores are frozen. On 14 small reactions of ours, the local approximation was 0.014 eV (0.6% of their mean size) from canonical CCSD(T) on average, and at most 0.04 eV (3%), and bound every complex a little too weakly.", "charges_and_bond_orders": "Charges, Wiberg's bond orders (both in intrinsic atomic orbitals) and frontier levels are ωB97M-V's in SMD. Atoms are numbered by their lines in that point's own structure, and angles are in degrees.", "free_energies": "A free energy adds to each method's energy the zero-point and thermal terms of a rigid rotor and harmonic oscillator, with Grimme's free-rotor entropy for soft modes, at 1 mol/L. Each state is the lowest arrangement that was found for it, with no symmetry number or entropy of conformers, so values are for one bond. Changes of conformer and of hydrogen bonds, the moves of protons away from an intermediate's centre or within the reactants' and products' complexes, and a metal's uptake of water are all taken to be fast.", "barriers_and_rates": "The barrier is the largest rise in free energy along the path, from the separate reactants, their complex, or any intermediate that is reached before that rise's top. B3LYP-D4, with estimated thermal terms, judges which minima off the path are so reached. But where such a minimum seemed deep enough to raise the barrier, and its way in lay within about 30 kJ/mol of that top, ωB97M-V at 25 °C settles it for all methods. Every method's barrier is along the path that is lowest by ωB97M-V, which needn't be its own lowest. Rates are Eyring's, with no tunnelling or recrossing. The continuum is that of pure water at 25 °C at every temperature, which is a rough stand-in for a hot or concentrated bath, and its own entropy is counted in the energy. Bringing molecules together costs a gas's entropy here, so a barrier from the separate reactants probably grows too fast with temperature, by roughly 15 kJ/mol in 100 K, and these rates give no reliable activation energy."}, "known_errors": "These calculations missed their check against measurements, in every method. On 31 measured rates of molecules in water, ωB97M-V's barriers are 13 kJ/mol (17%) off on average, which is over a hundredfold in rate. It orders 49 of 53 clearly different pairs of molecules' rates rightly, but its differences are about as far off as the measured ones are large. Against 19 etch rates of Si, Ge and their compounds, each taken as one site's barrier, it's 27 kJ/mol (30%) off, and orders only 16 of 21 clear pairs rightly, so it doesn't predict selectivities. Its 22 activation energies are 30 kJ/mol (51%) too low on average. No molecule tested an oxidation, fluoride's attack on Si, or any bond of Si or Ge but Si–O, and nothing tested HfO₂, ZrO₂, a low-k film or any III–V compound but AlN. For Si–O bonds, ωB97M-V's barriers are 13 kJ/mol (19%) too high on average for four methylsiloxanes with H₃O⁺ and OH⁻, but 30 (30%) too low against six etch rates of silica. In our own tests, three new searches in place of the one, with an earlier and less thorough way of following them up, moved 102 barriers by 4 kJ/mol (6%) on average, 13 of them by over 10, and by at most 26. Converging and vibrating the structures again in a triple-zeta basis on every atom moved 21 smaller cases' barriers by 1.2 kJ/mol (1.4%) on average, and by at most 4. The forces leave out the grid's response. Adding it, on a finer grid, moved 34 structures' free energies by 0.3 kJ/mol on average (0.4% of a typical barrier), and by at most 3.", "separate_reactants": {"about": "The zero of every level is the cluster alone at 1 mol/L, and the etchant together with its waters at 1 mol/L, each in the continuum. That leaves out the coming together of HF and H₃O⁺ from a dilute bath, whose free energy is +21 kJ/mol by ωB97M-V at 1 mol/L, from three waters round each.", "cluster": {"centre": "Si2", "centre's_charge": 2.08, "centre's_neighbours": [{"atoms": "Si2–O8", "group": "O(Si), which leaves", "length_ang": 1.611, "bond_order": 0.76, "charge": -1.02, "hydrogen_bonds_accepted": 0}, {"atoms": "Si2–F1", "group": "F", "length_ang": 1.589, "bond_order": 0.66, "charge": -0.57, "hydrogen_bonds_accepted": 0, "angle_from_the_leaving_atom": 111}, {"atoms": "Si2–F3", "group": "F", "length_ang": 1.589, "bond_order": 0.66, "charge": -0.57, "hydrogen_bonds_accepted": 0, "angle_from_the_leaving_atom": 111}, {"atoms": "Si2–O4", "group": "O(Si)", "length_ang": 1.611, "bond_order": 0.76, "charge": -1.02, "hydrogen_bonds_accepted": 0, "angle_from_the_leaving_atom": 110}], "highest_filled_eV": -11.112, "lowest_empty_eV": 0.717}, "etchant_with_its_waters": {"molecules": "HF + H₃O⁺ + 3 H₂O", "highest_filled_eV": -12.274, "imaginary_modes_counted_as_real_per_cm": ["30i"]}}, "mechanism": "associative: the centre takes a new group, and the bond breaks afterwards", "lowest_path_found": [{"point": "the reactants' complex", "molecules": "Si₃H₄O₃F₂ + HF + H₃O⁺ + 3 H₂O", "free_energy_at_25_C_kJ_per_mol": {"ωB97M-V": 24.0, "PBE0-D3(BJ)": 28.9, "r²SCAN-D4": 24.2, "LC-ωPBE-D3(BJ)": 27.7, "ωB97M-V in C-PCM": 34.6}, "energy_without_thermal_terms_by_ωB97M-V_kJ_per_mol": -36.2, "centre": "Si2", "centre's_charge": 2.06, "centre's_neighbours": [{"atoms": "Si2–O8", "group": "O(Si), which leaves", "length_ang": 1.608, "bond_order": 0.77, "charge": -1.01, "hydrogen_bonds_accepted": 0}, {"atoms": "Si2–F1", "group": "F", "length_ang": 1.587, "bond_order": 0.66, "charge": -0.56, "hydrogen_bonds_accepted": 0, "angle_from_the_leaving_atom": 112}, {"atoms": "Si2–F3", "group": "F", "length_ang": 1.591, "bond_order": 0.66, "charge": -0.56, "hydrogen_bonds_accepted": 0, "angle_from_the_leaving_atom": 110}, {"atoms": "Si2–O4", "group": "O(Si)", "length_ang": 1.617, "bond_order": 0.75, "charge": -1.01, "hydrogen_bonds_accepted": 1, "angle_from_the_leaving_atom": 110}]}, {"point": "saddle 1", "what": "Between the two ends of its descents, Si2–F9 forms and H19 moves from F9 to O10.", "unstable_mode_per_cm": "212i", "that_mode_mostly_changes": ["Si2–F9", "F9–H19", "O10–H19"], "free_energy_at_25_C_kJ_per_mol": {"ωB97M-V": 58.4, "PBE0-D3(BJ)": 67.3, "r²SCAN-D4": 60.5, "LC-ωPBE-D3(BJ)": 65.7, "ωB97M-V in C-PCM": 84.2}, "energy_without_thermal_terms_by_ωB97M-V_kJ_per_mol": -15.6, "centre": "Si2", "centre's_charge": 2.02, "centre's_neighbours": [{"atoms": "Si2–O8", "group": "O(Si), which leaves", "length_ang": 1.643, "bond_order": 0.7, "charge": -1.0, "hydrogen_bonds_accepted": 1}, {"atoms": "Si2–F1", "group": "F", "length_ang": 1.623, "bond_order": 0.6, "charge": -0.6, "hydrogen_bonds_accepted": 0, "angle_from_the_leaving_atom": 101}, {"atoms": "Si2–F3", "group": "F", "length_ang": 1.599, "bond_order": 0.65, "charge": -0.56, "hydrogen_bonds_accepted": 0, "angle_from_the_leaving_atom": 118}, {"atoms": "Si2–O4", "group": "O(Si)", "length_ang": 1.619, "bond_order": 0.74, "charge": -1.01, "hydrogen_bonds_accepted": 0, "angle_from_the_leaving_atom": 114}, {"atoms": "Si2–F9", "group": "F", "length_ang": 2.243, "bond_order": 0.19, "charge": -0.6, "hydrogen_bonds_accepted": 1, "angle_from_the_leaving_atom": 80}], "other_changing_bonds": [{"atoms": "F9–H19", "length_ang": 1.237, "bond_order": 0.32}, {"atoms": "O10–H19", "length_ang": 1.127, "bond_order": 0.5}]}, {"point": "intermediate 1", "what": "an adduct", "molecules": "Si₃H₄O₃F₃⁻ + 2 H₃O⁺ + 2 H₂O", "free_energy_at_25_C_kJ_per_mol": {"ωB97M-V": 49.0, "PBE0-D3(BJ)": 55.1, "r²SCAN-D4": 50.1, "LC-ωPBE-D3(BJ)": 54.8, "ωB97M-V in C-PCM": 80.9}, "energy_without_thermal_terms_by_ωB97M-V_kJ_per_mol": -25.7, "centre": "Si2", "centre's_charge": 2.0, "centre's_neighbours": [{"atoms": "Si2–O8", "group": "O(Si), which leaves", "length_ang": 1.782, "bond_order": 0.53, "charge": -0.99, "hydrogen_bonds_accepted": 1}, {"atoms": "Si2–F1", "group": "F", "length_ang": 1.637, "bond_order": 0.59, "charge": -0.59, "hydrogen_bonds_accepted": 0, "angle_from_the_leaving_atom": 88}, {"atoms": "Si2–F3", "group": "F", "length_ang": 1.681, "bond_order": 0.54, "charge": -0.64, "hydrogen_bonds_accepted": 0, "angle_from_the_leaving_atom": 174}, {"atoms": "Si2–O4", "group": "O(Si)", "length_ang": 1.646, "bond_order": 0.7, "charge": -1.02, "hydrogen_bonds_accepted": 0, "angle_from_the_leaving_atom": 95}, {"atoms": "Si2–F9", "group": "F", "length_ang": 1.664, "bond_order": 0.55, "charge": -0.57, "hydrogen_bonds_accepted": 1, "angle_from_the_leaving_atom": 88}], "imaginary_modes_counted_as_real_per_cm": ["20i"]}, {"point": "saddle 2", "what": "Between the two ends of its descents, H21 moves from O10 to O8.", "unstable_mode_per_cm": "374i", "that_mode_mostly_changes": ["O10–H21", "O8–H21"], "free_energy_at_25_C_kJ_per_mol": {"ωB97M-V": 37.6, "PBE0-D3(BJ)": 40.5, "r²SCAN-D4": 33.1, "LC-ωPBE-D3(BJ)": 40.3, "ωB97M-V in C-PCM": 48.9}, "energy_without_thermal_terms_by_ωB97M-V_kJ_per_mol": -20.8, "note": "By ωB97M-V, with the thermal terms, it lies under a neighbouring minimum, and so is no barrier from that side.", "centre": "Si2", "centre's_charge": 2.02, "centre's_neighbours": [{"atoms": "Si2–O8", "group": "OH(Si), which leaves", "length_ang": 1.867, "bond_order": 0.44, "charge": -0.9, "hydrogen_bonds_accepted": 0}, {"atoms": "Si2–F1", "group": "F", "length_ang": 1.628, "bond_order": 0.6, "charge": -0.58, "hydrogen_bonds_accepted": 1, "angle_from_the_leaving_atom": 87}, {"atoms": "Si2–F3", "group": "F", "length_ang": 1.62, "bond_order": 0.61, "charge": -0.59, "hydrogen_bonds_accepted": 0, "angle_from_the_leaving_atom": 86}, {"atoms": "Si2–O4", "group": "O(Si)", "length_ang": 1.627, "bond_order": 0.72, "charge": -1.02, "hydrogen_bonds_accepted": 0, "angle_from_the_leaving_atom": 93}, {"atoms": "Si2–F9", "group": "F", "length_ang": 1.688, "bond_order": 0.53, "charge": -0.59, "hydrogen_bonds_accepted": 1, "angle_from_the_leaving_atom": 175}], "other_changing_bonds": [{"atoms": "O8–H21", "length_ang": 1.158, "bond_order": 0.46}, {"atoms": "O10–H21", "length_ang": 1.268, "bond_order": 0.36}]}, {"point": "intermediate 2", "what": "an adduct", "molecules": "Si₃H₅O₃F₃ + H₃O⁺ + 3 H₂O", "free_energy_at_25_C_kJ_per_mol": {"ωB97M-V": 33.5, "PBE0-D3(BJ)": 41.4, "r²SCAN-D4": 37.6, "LC-ωPBE-D3(BJ)": 39.8, "ωB97M-V in C-PCM": 40.4}, "energy_without_thermal_terms_by_ωB97M-V_kJ_per_mol": -28.3, "centre": "Si2", "centre's_charge": 2.04, "centre's_neighbours": [{"atoms": "Si2–O8", "group": "OH(Si), which leaves", "length_ang": 2.025, "bond_order": 0.33, "charge": -0.85, "hydrogen_bonds_accepted": 0}, {"atoms": "Si2–F1", "group": "F", "length_ang": 1.64, "bond_order": 0.58, "charge": -0.61, "hydrogen_bonds_accepted": 0, "angle_from_the_leaving_atom": 174}, {"atoms": "Si2–F3", "group": "F", "length_ang": 1.613, "bond_order": 0.62, "charge": -0.57, "hydrogen_bonds_accepted": 0, "angle_from_the_leaving_atom": 82}, {"atoms": "Si2–O4", "group": "O(Si)", "length_ang": 1.616, "bond_order": 0.74, "charge": -1.02, "hydrogen_bonds_accepted": 0, "angle_from_the_leaving_atom": 89}, {"atoms": "Si2–F9", "group": "F", "length_ang": 1.618, "bond_order": 0.61, "charge": -0.56, "hydrogen_bonds_accepted": 1, "angle_from_the_leaving_atom": 84}]}, {"point": "saddle 3", "what": "Between the two ends of its descents, Si2–O8 breaks.", "unstable_mode_per_cm": "114i", "that_mode_mostly_changes": ["Si2–O8"], "free_energy_at_25_C_kJ_per_mol": {"ωB97M-V": 32.3, "PBE0-D3(BJ)": 40.3, "r²SCAN-D4": 36.4, "LC-ωPBE-D3(BJ)": 39.1, "ωB97M-V in C-PCM": 38.3}, "energy_without_thermal_terms_by_ωB97M-V_kJ_per_mol": -28.2, "note": "By ωB97M-V, with the thermal terms, it lies under a neighbouring minimum, and so is no barrier from that side.", "centre": "Si2", "centre's_charge": 2.06, "centre's_neighbours": [{"atoms": "Si2–O8", "group": "OH(Si), which leaves", "length_ang": 2.137, "bond_order": 0.27, "charge": -0.86, "hydrogen_bonds_accepted": 0}, {"atoms": "Si2–F1", "group": "F", "length_ang": 1.605, "bond_order": 0.63, "charge": -0.57, "hydrogen_bonds_accepted": 0, "angle_from_the_leaving_atom": 80}, {"atoms": "Si2–F3", "group": "F", "length_ang": 1.63, "bond_order": 0.6, "charge": -0.6, "hydrogen_bonds_accepted": 0, "angle_from_the_leaving_atom": 173}, {"atoms": "Si2–O4", "group": "O(Si)", "length_ang": 1.608, "bond_order": 0.76, "charge": -1.01, "hydrogen_bonds_accepted": 0, "angle_from_the_leaving_atom": 87}, {"atoms": "Si2–F9", "group": "F", "length_ang": 1.611, "bond_order": 0.62, "charge": -0.56, "hydrogen_bonds_accepted": 1, "angle_from_the_leaving_atom": 82}]}, {"point": "the products' complex", "molecules": "Si₃H₅O₃F₃ + H₃O⁺ + 3 H₂O", "free_energy_at_25_C_kJ_per_mol": {"ωB97M-V": 11.1, "PBE0-D3(BJ)": 15.6, "r²SCAN-D4": 13.0, "LC-ωPBE-D3(BJ)": 17.4, "ωB97M-V in C-PCM": 15.1}, "energy_without_thermal_terms_by_ωB97M-V_kJ_per_mol": -48.8, "centre": "Si2", "centre's_charge": 2.13, "centre's_neighbours": [{"atoms": "Si2–O8", "group": "OH(Si), which leaves", "length_ang": 4.656, "bond_order": 0, "charge": -0.89, "hydrogen_bonds_accepted": 1}, {"atoms": "Si2–F1", "group": "F", "length_ang": 1.584, "bond_order": 0.66, "charge": -0.56, "hydrogen_bonds_accepted": 0}, {"atoms": "Si2–F3", "group": "F", "length_ang": 1.582, "bond_order": 0.66, "charge": -0.56, "hydrogen_bonds_accepted": 0}, {"atoms": "Si2–O4", "group": "O(Si)", "length_ang": 1.579, "bond_order": 0.79, "charge": -1.02, "hydrogen_bonds_accepted": 0}, {"atoms": "Si2–F9", "group": "F", "length_ang": 1.593, "bond_order": 0.65, "charge": -0.57, "hydrogen_bonds_accepted": 0}]}], "barrier": {"at_25_C_kJ_per_mol": {"ωB97M-V": 58.4, "PBE0-D3(BJ)": 67.3, "r²SCAN-D4": 60.5, "LC-ωPBE-D3(BJ)": 65.7, "ωB97M-V in C-PCM": 84.2}, "range_over_the_methods_kJ_per_mol": 25.8, "that_range_as_percent_of_ωB97M-V's_barrier": 44, "by_ωB97M-V_it_runs": "from the separate reactants to saddle 1", "its_parts_by_ωB97M-V_kJ_per_mol": {"energy_in_a_vacuum": 45.8, "the_continuum": -61.4, "zero_point_energy": 16.3, "thermal_enthalpy": -1.2, "minus_T_times_entropy": 58.9}, "the_same_rise_by_the_structures'_B3LYP-D4_kJ_per_mol": 58.6}, "rates": [{"celsius": 25, "barrier_by_ωB97M-V_kJ_per_mol": 58.4, "log10_of_the_rate_per_second_with_1_mol_per_L_of_etchant_with_its_parts_together": {"ωB97M-V": 2.6, "PBE0-D3(BJ)": 1.0, "r²SCAN-D4": 2.2, "LC-ωPBE-D3(BJ)": 1.3, "ωB97M-V in C-PCM": -2.0}}, {"celsius": 80, "barrier_by_ωB97M-V_kJ_per_mol": 69.3, "log10_of_the_rate_per_second_with_1_mol_per_L_of_etchant_with_its_parts_together": {"ωB97M-V": 2.6, "PBE0-D3(BJ)": 1.3, "r²SCAN-D4": 2.3, "LC-ωPBE-D3(BJ)": 1.5, "ωB97M-V in C-PCM": -1.2}}], "net_reaction": {"about": "That bond's reaction with the neutral reagent, between separate molecules in the continuum with no explicit water, each at 1 mol/L but for water, which is pure. Against eight measured equilibria, ωB97M-V's net reactions are 28 kJ/mol (109%) too favourable for the four in which HF replaces a borate's OH, and 6 (47%) off on average for the rest. Against the NBS tables (Wagman et al., J. Phys. Chem. Ref. Data 11, Suppl. 2, 1982), ωB97M-V in SMD hydrates a lone HF 14 kJ/mol (43%) too weakly, and a water 4 kJ/mol (16%) too strongly, which by itself makes the side with HF too high.", "smiles": "F + F[Si]1(F)O[SiH2]O[SiH2]O1 >> O[SiH2]O[SiH2]O[Si](F)(F)F", "free_energy_at_25_C_kJ_per_mol": {"ωB97M-V": -10.3, "PBE0-D3(BJ)": -9.9, "r²SCAN-D4": -16.9, "LC-ωPBE-D3(BJ)": -7.0, "CCSD(T)": -9.5, "ωB97M-V in C-PCM": -7.5}, "energy_without_thermal_terms_by_ωB97M-V_kJ_per_mol": -42.1}, "other_saddles_or_held_points": {"about": "These are the structures' own B3LYP-D4 energies, with no thermal terms, above the reactants' complex. None is on the paths above.", "list": [{"between": ["the products' complex", "an adduct"], "is_a_saddle": true, "energy_kJ_per_mol": 25.2, "changing_bonds_ang": ["Si–O 2.94"]}, {"between": ["the products' complex", "intermediate 1"], "is_a_saddle": true, "energy_kJ_per_mol": 26.1, "changing_bonds_ang": ["Si–O 1.95", "O–H 1.17", "O–H 1.25"]}, {"between": ["an adduct", "an adduct"], "is_a_saddle": true, "energy_kJ_per_mol": 39.9, "changing_bonds_ang": ["Si–O 3.21"]}]}, "starts_in_the_search": 9946, "series": ["SiF₂ in a ring of O and SiH₂, in which what changes is the ring's size", "SiF₂–O in the ring SiF₂O(SiH₂O)₂ with each etchant"], "structures_ang": {"the separate cluster": ["F -2.806 -0.756 0.411", "Si -1.591 0.265 0.480", "F -2.207 1.591 1.102", "O -0.420 -0.311 1.424", "Si 1.194 -0.640 1.142", "O 1.447 -0.240 -0.437", "Si 0.514 0.356 -1.658", "O -1.006 0.550 -0.993", "H 2.010 0.212 2.021", "H 1.424 -2.079 1.348", "H 0.427 -0.621 -2.755", "H 1.014 1.671 -2.086"], "the reactants' complex": ["F -0.955 -1.306 -0.923", "Si 0.603 -1.454 -1.185", "F 0.701 -2.403 -2.457", "O 1.263 -0.019 -1.527", "Si 2.575 0.780 -0.849", "O 3.160 -0.222 0.317", "Si 2.662 -1.645 0.984", "O 1.353 -2.131 0.066", "F 0.366 0.484 1.406", "O -1.425 1.871 0.143", "O -3.316 0.211 0.847", "O -0.950 1.774 -2.345", "O -1.306 -0.912 2.332", "H 2.112 2.056 -0.285", "H 3.590 0.957 -1.900", "H 2.243 -1.469 2.382", "H 3.725 -2.652 0.835", "H -0.356 -0.182 1.847", "H -2.221 1.277 0.347", "H -0.647 1.434 0.598", "H -1.245 1.856 -0.880", "H -3.696 -0.328 0.133", "H -4.074 0.597 1.315", "H -0.762 2.639 -2.744", "H -0.119 1.270 -2.412", "H -1.158 -1.847 2.110", "H -2.123 -0.636 1.845"], "saddle 1": ["F -1.596 2.781 1.072", "Si -0.965 1.829 -0.079", "F -2.252 0.901 -0.275", "O -0.576 2.903 -1.227", "Si 0.881 3.086 -2.003", "O 1.991 2.316 -1.054", "Si 1.920 1.241 0.185", "O 0.325 1.191 0.712", "F -0.240 0.396 -1.645", "O -0.536 -1.891 -1.125", "O 1.314 -2.638 0.728", "O -0.271 -1.134 2.105", "O -2.417 -1.797 0.835", "H 0.842 2.496 -3.350", "H 1.196 4.524 -2.040", "H 2.336 -0.101 -0.250", "H 2.732 1.736 1.309", "H -3.038 -1.060 0.705", "H -0.381 -0.804 -1.378", "H -1.320 -1.938 -0.514", "H 0.230 -2.202 -0.573", "H 2.229 -2.319 0.643", "H 1.377 -3.579 0.961", "H 0.406 -1.761 1.664", "H -0.064 -0.230 1.750", "H -1.177 -1.394 1.708", "H -2.947 -2.554 1.135"], "intermediate 1": ["F -1.860 1.231 0.400", "Si -0.940 1.300 -0.952", "F -2.340 1.450 -1.868", "O -0.349 2.725 -1.526", "Si 0.977 3.690 -1.485", "O 2.183 2.809 -0.782", "Si 2.077 1.303 -0.113", "O 0.476 0.962 0.076", "F -0.613 -0.107 -1.777", "O -0.946 -2.515 -0.643", "O 1.219 -2.776 0.770", "O 0.041 -0.732 1.964", "O -2.374 -1.567 1.314", "H 1.366 4.043 -2.863", "H 0.700 4.889 -0.671", "H 2.722 0.333 -1.024", "H 2.716 1.298 1.217", "H -2.933 -0.809 1.065", "H -0.798 -1.712 -1.203", "H -1.601 -2.224 0.081", "H -0.066 -2.698 -0.161", "H 2.056 -2.567 0.320", "H 1.361 -3.624 1.223", "H 0.581 -1.524 1.654", "H 0.190 -0.008 1.243", "H -0.920 -1.023 1.878", "H -2.925 -2.149 1.864"], "saddle 2": ["F -0.178 0.292 -1.425", "Si 0.203 1.105 -0.066", "F -0.400 0.541 1.328", "O 1.230 2.366 -0.123", "Si 2.799 2.840 -0.028", "O 3.694 1.456 -0.131", "Si 3.210 -0.106 -0.256", "O 1.588 -0.122 0.180", "F -1.151 2.093 -0.265", "O 0.782 -2.299 0.882", "O -1.357 -2.304 -0.765", "O -3.654 1.066 -0.027", "O -3.299 -1.301 0.616", "H 3.109 3.717 -1.170", "H 3.046 3.494 1.269", "H 3.931 -0.962 0.700", "H 3.356 -0.563 -1.650", "H -2.785 1.505 -0.164", "H -0.036 -2.453 0.339", "H 0.506 -2.307 1.814", "H 1.203 -1.148 0.554", "H -1.055 -1.642 -1.413", "H -1.598 -3.094 -1.278", "H -4.124 1.132 -0.875", "H -3.442 -0.277 0.329", "H -3.039 -1.324 1.555", "H -2.536 -1.705 0.071"], "intermediate 2": ["F -2.935 1.080 -0.676", "Si -1.347 0.700 -0.829", "F -0.928 1.481 0.518", "O -1.117 1.348 -2.292", "Si -0.127 1.482 -3.601", "O 1.093 0.394 -3.370", "Si 1.537 -0.475 -2.054", "O 0.607 0.170 -0.799", "F -1.603 -0.896 -0.752", "O -1.893 0.295 3.059", "O -0.141 -2.743 0.891", "O 1.882 0.654 1.431", "O 0.282 -1.013 2.717", "H -0.879 1.118 -4.813", "H 0.420 2.848 -3.657", "H 2.950 -0.263 -1.704", "H 1.180 -1.889 -2.249", "H 0.091 -1.736 2.004", "H -1.852 1.050 2.448", "H -1.985 0.686 3.943", "H 1.858 1.582 1.722", "H -0.693 -2.297 0.223", "H -0.657 -3.512 1.183", "H 2.823 0.408 1.408", "H 1.092 0.390 0.063", "H 0.932 -0.369 2.302", "H -0.589 -0.493 2.884"], "saddle 3": ["F 0.144 -1.287 1.311", "Si 1.401 -1.001 0.355", "F 2.526 -1.377 1.473", "O 1.823 -2.042 -0.796", "Si 1.721 -2.494 -2.379", "O 0.846 -1.328 -3.148", "Si -0.123 -0.125 -2.594", "O -0.182 -0.374 -0.937", "F 1.860 0.532 0.175", "O -0.179 0.564 3.689", "O 0.245 2.905 0.285", "O -2.494 -0.102 0.301", "O -1.457 1.785 1.827", "H 3.077 -2.538 -2.951", "H 1.024 -3.789 -2.456", "H 0.505 1.175 -2.886", "H -1.491 -0.240 -3.127", "H -3.234 0.180 -0.264", "H 0.634 1.021 3.958", "H 0.117 -0.287 3.325", "H -0.927 1.315 2.572", "H 0.882 2.205 0.055", "H -0.148 3.180 -0.559", "H -2.802 -0.903 0.759", "H -1.072 -0.297 -0.474", "H -1.913 1.070 1.286", "H -0.784 2.251 1.200"], "the products' complex": ["F 0.822 -3.245 0.697", "Si -0.629 -2.669 0.427", "F -1.322 -2.321 1.806", "O -0.673 -1.486 -0.618", "Si -0.362 -0.652 -2.010", "O 1.249 -0.474 -2.182", "Si 2.637 0.148 -1.552", "O 2.319 0.893 -0.116", "F -1.458 -3.909 -0.132", "O -3.217 0.392 0.846", "O -0.931 1.269 1.627", "O 0.875 -0.510 1.751", "O 0.322 2.773 -0.126", "H -0.869 -1.438 -3.147", "H -1.021 0.657 -1.866", "H 3.567 -0.954 -1.248", "H 3.185 1.100 -2.540", "H 1.691 1.659 -0.123", "H -3.193 -0.187 0.067", "H 0.502 3.689 0.144", "H -3.637 -0.142 1.540", "H -0.541 1.893 0.937", "H -0.241 0.506 1.738", "H -1.819 0.891 1.286", "H 1.295 -0.635 2.617", "H -0.106 2.835 -0.997", "H 1.551 -0.083 1.174"]}, "run_times": ["search by a learned potential (OrbMol-v2) plus a model of solvation (27 atoms): 698 s on 32 vCPUs (AMD EPYC).", "convergence of saddles, with the descents to their ends, by B3LYP-D4 in C-PCM water, in PySCF, 6 runs (27 atoms): 626 to 1,064 s each on 16 vCPUs (AMD EPYC).", "relaxation of the lowest candidates by B3LYP-D4 in C-PCM water, in PySCF, 5 runs (27 atoms): 62 to 672 s each on 16 vCPUs (AMD EPYC, Intel Xeon).", "vibrations by B3LYP-D4 in C-PCM water, in PySCF, 7 runs (27 atoms): 406 to 1,024 s each on 32 vCPUs (AMD EPYC, Intel Xeon).", "def2-TZVPD single points in PySCF, in four functionals in SMD water, and in ωB97M-V also in C-PCM and a vacuum, 10 runs (27 atoms): 493 to 881 s each on 8 vCPUs (AMD EPYC, Intel Xeon).", "search by a learned potential (OrbMol-v2) plus a model of solvation, 3 runs (12 to 15 atoms): 17 to 392 s each on 16 vCPUs (AMD EPYC).", "relaxation of the lowest candidates by B3LYP-D4 in C-PCM water, in PySCF, 3 runs (2 to 15 atoms): 12 to 165 s each on 4 vCPUs (AMD EPYC, Intel Xeon).", "vibrations by B3LYP-D4 in C-PCM water, in PySCF, 2 runs (12 to 14 atoms): 109 to 200 s each on 16 vCPUs (AMD EPYC, Intel Xeon).", "vibrations by B3LYP-D4 in C-PCM water, in PySCF, 2 runs (2 to 15 atoms): 7 to 311 s each on 4 vCPUs (AMD EPYC).", "search by a learned potential (OrbMol-v2) plus a model of solvation (2 atoms): 11 s on 4 vCPUs (AMD EPYC).", "relaxation of the lowest candidates by B3LYP-D4 in C-PCM water, in PySCF (14 atoms): 296 s on 8 vCPUs (Intel Xeon).", "def2-TZVPD single points in PySCF, in four functionals in SMD water, and in ωB97M-V also in C-PCM and a vacuum, 4 runs (2 to 15 atoms): 11 to 245 s each on 4 vCPUs (AMD EPYC)."]}